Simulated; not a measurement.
{"formula": "TbMoO4Cl", "space_group": "C2/m", "property": "Seebeck coefficient against doping and temperature", "of": {"carriers": "electrons"}, "method": {"name": "Boltzmann equation at a constant relaxation time, on r²SCAN's bands with spin–orbit coupling", "program": "VASP 6.6.1 and BoltzTraP2 26.3.1", "known_error": "In our only tests with gaps over 1 eV in r²SCAN, on three oxides and TiCoSb, whose gaps reach 2.2 eV, it fell short of all 14 measured coefficients, typically by a third."}, "notes": ["The bands are VASP's, with its own PAW files, since our DFT code can't give spin–orbit coupling with the PAW files that we made to hold 4f in the core. So their gap without the coupling can differ from the ground state's.", "BoltzTraP2 interpolated the bands from 493 k-points that symmetry leaves distinct, and misses further points near the edges by about 1 meV.", "Each mass is that of one parabolic band with as many electrons and the same conductivity or Seebeck coefficient.", "The values without an axis are for grains of all orientations side by side. In so low a symmetry the axes are the conductivity's principal ones, which are found anew at each doping and temperature.", "While one sign of carrier conducts, the coefficient depends on how the relaxation time changes with energy, and not on its length. The second set of values has scattering in proportion to the density of states, which in doped crystals missed measurements by more, nearly always falling short, and sometimes had the wrong sign.", "The highest power factor is sought among the dopings of 10¹⁷ to 10²¹ per cm³ that give the coefficient the carriers' own sign, and leave the Fermi level within 0.5 eV of the gap.", "Doping only moves the Fermi level in the static crystal's bands, which is crude at 10²¹ per cm³. Phonon drag and polarons are left out, and whether the crystal can be so doped or so heated isn't calculated.", "The remaining notes are on the crystal's structure and ground state.", "Tb is calculated as trivalent, with its 4f electrons held in the core, so their moment and levels are left out. Its PAW file is pslibrary's, regenerated with an added f projector that was set by agreement with VASP.", "Tb's filled 4f level can really lie above the anions' bands, and narrow the gap greatly.", "The gap in r²SCAN is usually too narrow, unless a real 4f level lies inside it."], "structure": {"cell": {"a": 10.259, "b": 7.26, "c": 6.842, "beta": 107.14}, "sites": [["Tb", "4i", 0.2229, 0, 0.1109], ["Mo", "4i", 0.3626, 0, 0.7317], ["O", "4i", 0.2951, 0, 0.4667], ["O", "4i", 0.4592, 0, 0.2017], ["O", "8j", 0.199, 0.3114, 0.1525], ["Cl", "4i", 0.0095, 0, 0.7632]], "relaxed_in": "r²SCAN", "starting_structure": "a calculated one from the Materials Project"}, "values": {"net_doping_per_cm3": [1e+18, 1e+19, 1e+20, 1e+21], "seebeck_coefficient_microvolt_per_K": {"300 K": [-543, -346, -162, -41], "600 K": [-632, -434, -241, -81], "900 K": [-687, -489, -293, -119]}, "seebeck_coefficient_with_scattering_by_density_of_states_microvolt_per_K": {"300 K": [-490, -295, -120, -4], "600 K": [-577, -379, -187, -21], "900 K": [-626, -428, -232, -50]}, "seebeck_coefficient_by_axis_microvolt_per_K": {"best conducting": {"300 K": [-542, -345, -161, -45], "600 K": [-633, -435, -243, -89], "900 K": [-692, -494, -298, -127]}, "second": {"300 K": [-542, -345, -161, -31], "600 K": [-626, -428, -234, -62], "900 K": [-674, -476, -280, -100]}, "third": {"300 K": [-547, -350, -166, -48], "600 K": [-640, -442, -249, -88], "900 K": [-695, -497, -301, -125]}}, "conductivity_over_relaxation_time_1e18_per_ohm_m_s": {"300 K": [0.019, 0.19, 1.8, 14], "600 K": [0.017, 0.17, 1.6, 13], "900 K": [0.014, 0.14, 1.3, 10]}, "conductivity_over_relaxation_time_by_axis_1e18_per_ohm_m_s": {"best conducting": {"300 K": [0.023, 0.23, 2.2, 17], "600 K": [0.021, 0.2, 2.0, 16], "900 K": [0.017, 0.17, 1.6, 13]}, "second": {"300 K": [0.02, 0.19, 1.9, 14], "600 K": [0.017, 0.17, 1.7, 12], "900 K": [0.013, 0.13, 1.3, 9.0]}, "third": {"300 K": [0.014, 0.14, 1.4, 12], "600 K": [0.013, 0.13, 1.3, 11], "900 K": [0.011, 0.11, 1.1, 8.5]}}, "fermi_level_above_the_conduction_band_bottom_eV": {"300 K": [-0.1, -0.04, 0.04, 0.22], "600 K": [-0.25, -0.13, 0.0, 0.19], "900 K": [-0.44, -0.26, -0.08, 0.15]}, "conductivity_mass_in_electron_masses": {"300 K": [1.5, 1.5, 1.5, 1.9], "600 K": [1.7, 1.7, 1.7, 2.2], "900 K": [2.1, 2.1, 2.1, 2.8]}, "seebeck_mass_in_electron_masses": {"300 K": [1.5, 1.5, 1.5, 1.4], "600 K": [1.5, 1.5, 1.5, 1.4], "900 K": [1.5, 1.5, 1.5, 1.5]}, "highest_power_factor_over_relaxation_time_1e10_W_per_m_K2_s": {"300 K": 4.9, "600 K": 11, "900 K": 16}, "doping_at_that_power_factor_per_cm3": {"300 K": 1e+20, "600 K": 3e+20, "900 K": 5e+20}, "seebeck_coefficient_at_that_power_factor_microvolt_per_K": {"300 K": -136, "600 K": -159, "900 K": -172}, "gap_of_these_bands_eV": 2.98}, "ground_state": {"method": "r²SCAN", "program": "our DFT code", "energy_above_hull_meV_per_atom": 0, "magnetic_order_without_4f_moments": "none"}, "notes_on_the_results": {"notes": ["The bands have a gap of 2.98 eV, against a gap of 2.99 eV without spin–orbit coupling. The 4f electrons of Tb are held in the core. That leaves out their moments, which would scatter the carriers, and their levels, which may lie in the gap and trap them.", "Within 0.3 eV of their bottom, the conduction bands have minima at the zone-boundary point k = (0, 0, 0.5) (one valley). Here k is in the reciprocal axes of the conventional cell. Valleys with a barrier of under 15 meV between them count as one."]}, "run_times": {"this_property": ["VASP, r²SCAN single point (14 atoms, 24 k-points, light settings): 2.1 min on 4 vCPUs (AMD EPYC).", "VASP, r²SCAN single point (14 atoms, 84 k-points): 2.0 min on 16 vCPUs (AMD EPYC).", "VASP, r²SCAN single point with band energies (14 atoms, 48 k-points, bands at 198 k-points): 10 min on 16 vCPUs (AMD EPYC).", "VASP, r²SCAN+SOC single point with band energies, 3 runs (14 atoms, 48 k-points): from 20 min (bands at 55 k-points) to 95 min (bands at 219 k-points) on 16 vCPUs, summing to 3.0 h.", "BoltzTraP2, band interpolation and Boltzmann transport (14 atoms, 11 bands, 493 irreducible k-points): 6 s on 4 vCPUs (AMD EPYC).", "BoltzTraP2, band interpolation and search for valleys (14 atoms, 11 bands, 493 irreducible k-points): 4 s on 4 vCPUs (AMD EPYC).", "Together these used 51 vCPU-hours."]}}